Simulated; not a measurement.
{"series": "the N 1s line of N that is bonded to five Ta and one Al at an interface, from that of the TaN electrode there, by the stack", "what_changes": "the stack, and the atom's own place and strain", "about": "These values are gathered from the members' own records, and the series may have further members that aren't given here. A pair of members is compared in the methods that have both. The methods disagree on it if two put it in opposite orders, each by more than any stated margin, and it's otherwise too close to tell if one is within that margin. Signs are counted likewise. A percentage is null where the mean size is within the margin. Agreement between methods doesn't show that they're right.", "quantities": [{"quantity": "its shift, in eV", "methods_and_checks": ["XPS binding energies by ΔSCF in VASP 6.6.1, with plane waves to 420 eV and PAW potentials, in the meta-GGA r²SCAN, the meta-GGA LAK and the GGA PBEsol, each self-consistent. A binding energy is the total energy with one core electron taken from one atom, less the ground state's, with the atoms held. The valence electrons relax about the hole. The hole is spherical and has no spin, and the other core electrons are frozen, so there are no multiplets, spin–orbit splittings, satellites or widths. The structures were relaxed beforehand in our DFT code's r²SCAN. The runs have the one k-point (¼, ¼, 0), 0.2 eV of Gaussian smearing and no spin. The electron goes to the Fermi level, so the cell stays neutral. The hole's periodic images are removed by this study's own model of a Gaussian charge between grounded plates, with the oxide's calculated optical permittivity. The metal's electrons screen the hole, partly on its own atom, whose gain is counted in the bands within about 1 eV of the Fermi level. Holes are made only in the metal and within about 5.5 Å of it, since in so small a cell a further one and its images can pull the oxide's conduction band down to the Fermi level. Each binding energy is calculated as a difference from the same line in a gas, and put on an absolute scale by the measured N 1s at 405.56 eV in NH₃ (as given in Huang, J. Chem. Theory Comput., 20, 7990, 2024). A shift uses no measured value. Against measurements, this study's HSE06 values (r²SCAN's at metals) were off on average by 0.32 eV (28.4%) in 55 shifts of atoms at interfaces or defects (with the right sign in 50 of the 51 of 0.3 eV or more), 0.33 eV (12.1%) in 16 shifts between layers (with the right sign in 16 of the 16 of 0.3 eV or more) and 0.42 eV (42% of a typical shift of 1 eV) in 38 lines counted from another element's or from a metal's Fermi level. Our marks are 25% with nine right signs in ten for each of the first two groups, and 0.5 eV for the third. By those, the first misses. Without GeO₂'s values, whose miss led us to change Ge's PAW file, the first group was 0.29 eV (26.6%) off, and the first misses. 49 more measured values have no calculated one. A measured peak's assignment to a bonding is itself often inferred, and some were measured on another shell, as Ga's and Ge's 3d. As a test of the frozen core, HSE06's shifts between gas molecules were set against all-electron ΔSCF in PySCF: N 1s was, on average over 5 shifts, 0.07 eV (2%) off. Each value is one atom's, in one small model, and atoms of one bonding differ by a few tenths of an eV in a glass. The core is frozen but for the hole."], "members": [{"member": "N106 in a stack of amorphous Al₂O₃ between TaN(001) electrodes, in the electrode's outer plane at interface 1", "r²SCAN": -0.19, "LAK": -0.18, "PBEsol": -0.2}, {"member": "N120 in a stack of amorphous Al₂O₃ between TaN(001) electrodes with 4.8 more O per nm², in the electrode's outer plane at interface 1", "note": "In r²SCAN this glass's bands lie about 0.4 eV higher in its middle than near its faces, which a charged defect feels. ", "r²SCAN": -0.48, "LAK": -0.49, "PBEsol": -0.46}], "agreement": {"margin": 0.1, "all methods": {"on_each_member's_sign": {"agree": 2, "disagree": 0}, "on_each_pair's_order": {"agree": 1, "disagree": 0}}, "LAK against r²SCAN": {"on_each_member's_sign": {"agree": 2, "disagree": 0}, "on_each_pair's_order": {"agree": 1, "disagree": 0}, "mean_difference": 0.0, "mean_absolute_difference_as_percent_of_the_mean_size": 3.0, "mean_absolute_difference_in_changes_between_members_as_percent_of_their_mean_size": 6.9}, "PBEsol against r²SCAN": {"on_each_member's_sign": {"agree": 2, "disagree": 0}, "on_each_pair's_order": {"agree": 1, "disagree": 0}, "mean_difference": 0.005, "mean_absolute_difference_as_percent_of_the_mean_size": 4.5, "mean_absolute_difference_in_changes_between_members_as_percent_of_their_mean_size": 10.3}}}]}